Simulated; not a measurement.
{"series": "Single H atoms in oxygen vacancies in amorphous In–Nb oxide (In:Nb = 5:1)", "what_changes": "the site, named by the metals about the O that was taken out", "about": "These values are gathered from the members' own records, and the series may have further members that aren't given here. A pair of members is compared in the methods that have both. The methods disagree on it if two put it in opposite orders, each by more than any stated margin, and it's otherwise too close to tell if one is within that margin. Signs are counted likewise. A percentage is null where the mean size is within the margin. Agreement between methods doesn't show that they're right.", "quantities": [{"quantity": "the level (+1/−1) from the conduction edge, in eV", "methods_and_checks": ["Plane-wave PAW DFT, in periodic amorphous cells of 52 to 72 metal atoms that a learned potential quenched and r²SCAN relaxed. r²SCAN found the structures, and the hybrids are single points there. DD-PBE0 has 1/ε∞ of exact exchange, and HISS is a double range-separated hybrid. \"HSE06, relaxed\" is no single point, but has each structure converged again in HSE06. At each charge DFT relaxed starting structures about the site, and for a full shell that stayed there a learned potential proposed more. The lowest form at the site was taken, which needn't be the lowest in the cell. Where hops were searched, it then settled, step by step, into any lower minimum that it reaches with its electrons kept, either over less than 0.2 eV or, if that minimum is no hop away, by a way no higher than its lowest hop. Values are for the settled form unless they say otherwise. No search was made for single electrons on one or two Nb ions, which r²SCAN may not hold. Only forms with the H on metal were searched, and a hydroxyl beside trapped electrons may lie lower, as one did by 1.1 eV in r²SCAN in a cell of amorphous SnO₂. Further electrons count as the defect's if a metal within 4.2 Å of the H has a good share of them, so their trap may be a new bond beside it. Some starts at −1 moved metals, an O or the H by 1 to 3 Å to make room for one, and how fast such a form arises is unknown. The learned potential followed up only the first round of those starts, and only where that gave a new or lower form. A formation energy has the Fermi level at the conduction edge, counts O from ½O₂ and H from ½H₂ at rest, and has Kumagai and Oba's correction for a charge's images. A level (q/q′) is the Fermi level at which those charges tie. Levels are counted from the same method's conduction edge in the perfect cell, with its atoms at rest, so a negative one is in the gap and a positive one in the band. A site that has no such form, as one that traps nothing, has no value. A random sample of defects was repeated, across some tens of amorphous oxides of In or Sn with various other cations. From each method's conduction edge, 136 levels lay on average 0.53 eV higher in r²SCAN than in the RPA with G₀W₀'s edge, and 0.38 higher in HSE06 (20 and 14% of G₀W₀'s gap). DD-PBE0's and HISS's differed from the RPA's by 2 and 4% of it (root mean squares), though their gaps are 19 and 23% wider. None of those was a one-electron level, or that of a hydroxyl's own search. Shallow forms may ionise in a larger cell. Nothing that this method gives for defects in this film has been checked against measurements. Against six measured amorphous oxides with Sn or Mg, HSE06's gaps were on average 31% too narrow, and HISS's and DD-PBE0's 12 and 15% off (root mean squares). What follows is of the same method in oxides of In, Ga and Zn alone. We found no measured thermodynamic level or formation energy of this defect in an amorphous film, so those and their trends with composition are unchecked. In crystalline ZnO, r²SCAN makes H on an O site a shallow donor, as is observed. Five of hydrogen's harmonic wavenumbers in crystalline ZnO and In₂O₃ were 5.3% from measured ones in r²SCAN (root mean square, with the stretches' anharmonicity taken out), which just misses our bar of 5%. This defect's two were 8% low and 5% high. HSE06's gap of amorphous InGaZnO₄ is 21% under measured ones, and DD-PBE0's and HISS's are 8 to 9% over."], "members": [{"member": "cell 1, site 144 (In3)", "note": "Its trapped form is shallow in r²SCAN.", "r²SCAN": 0.74, "HSE06": 0.57, "DD-PBE0": 0.27, "HISS": 0.36, "HSE06, relaxed": 0.53}, {"member": "cell 2, site 123 (In2Nb)", "r²SCAN": 0.64, "HSE06": 0.44, "DD-PBE0": 0.15, "HISS": 0.19}, {"member": "cell 3, site 82 (InNb)", "r²SCAN": 1.07, "HSE06": 0.88, "DD-PBE0": 0.59, "HISS": 0.59, "HSE06, relaxed": 0.86}, {"member": "cell 4, site 155 (In2Nb)", "note": "Its trapped form is shallow in r²SCAN.", "r²SCAN": 0.84, "HSE06": 0.67, "DD-PBE0": 0.38, "HSE06, relaxed": 0.6}, {"member": "cell 5, site 90 (In4)", "r²SCAN": 0.53, "HSE06": 0.36, "DD-PBE0": 0.07, "HISS": 0.08, "HSE06, relaxed": 0.35}, {"member": "cell 6, site 133 (Nb2)", "r²SCAN": 1.24, "HSE06": 1.02, "DD-PBE0": 0.72, "HISS": 0.83, "HSE06, relaxed": 0.96}]}, {"quantity": "the level (+1/−1) from the conduction edge once each charge has made the most downhill of its lowest few hops, if any, in eV", "methods_and_checks": ["Plane-wave PAW DFT, in periodic amorphous cells of 52 to 72 metal atoms that a learned potential quenched and r²SCAN relaxed. r²SCAN found the structures, and the hybrids are single points there. DD-PBE0 has 1/ε∞ of exact exchange, and HISS is a double range-separated hybrid. \"HSE06, relaxed\" is no single point, but has each structure converged again in HSE06. At each charge DFT relaxed starting structures about the site, and for a full shell that stayed there a learned potential proposed more. The lowest form at the site was taken, which needn't be the lowest in the cell. Where hops were searched, it then settled, step by step, into any lower minimum that it reaches with its electrons kept, either over less than 0.2 eV or, if that minimum is no hop away, by a way no higher than its lowest hop. Values are for the settled form unless they say otherwise. No search was made for single electrons on one or two Nb ions, which r²SCAN may not hold. Only forms with the H on metal were searched, and a hydroxyl beside trapped electrons may lie lower, as one did by 1.1 eV in r²SCAN in a cell of amorphous SnO₂. Further electrons count as the defect's if a metal within 4.2 Å of the H has a good share of them, so their trap may be a new bond beside it. Some starts at −1 moved metals, an O or the H by 1 to 3 Å to make room for one, and how fast such a form arises is unknown. The learned potential followed up only the first round of those starts, and only where that gave a new or lower form. A formation energy has the Fermi level at the conduction edge, counts O from ½O₂ and H from ½H₂ at rest, and has Kumagai and Oba's correction for a charge's images. A level (q/q′) is the Fermi level at which those charges tie. Levels are counted from the same method's conduction edge in the perfect cell, with its atoms at rest, so a negative one is in the gap and a positive one in the band. A site that has no such form, as one that traps nothing, has no value. A random sample of defects was repeated, across some tens of amorphous oxides of In or Sn with various other cations. From each method's conduction edge, 136 levels lay on average 0.53 eV higher in r²SCAN than in the RPA with G₀W₀'s edge, and 0.38 higher in HSE06 (20 and 14% of G₀W₀'s gap). DD-PBE0's and HISS's differed from the RPA's by 2 and 4% of it (root mean squares), though their gaps are 19 and 23% wider. None of those was a one-electron level, or that of a hydroxyl's own search. Shallow forms may ionise in a larger cell. Nothing that this method gives for defects in this film has been checked against measurements. Against six measured amorphous oxides with Sn or Mg, HSE06's gaps were on average 31% too narrow, and HISS's and DD-PBE0's 12 and 15% off (root mean squares). What follows is of the same method in oxides of In, Ga and Zn alone. We found no measured thermodynamic level or formation energy of this defect in an amorphous film, so those and their trends with composition are unchecked. In crystalline ZnO, r²SCAN makes H on an O site a shallow donor, as is observed. Five of hydrogen's harmonic wavenumbers in crystalline ZnO and In₂O₃ were 5.3% from measured ones in r²SCAN (root mean square, with the stretches' anharmonicity taken out), which just misses our bar of 5%. This defect's two were 8% low and 5% high. HSE06's gap of amorphous InGaZnO₄ is 21% under measured ones, and DD-PBE0's and HISS's are 8 to 9% over."], "members": [{"member": "cell 1, site 144 (In3)", "note": "Its trapped form is shallow in r²SCAN.", "r²SCAN": 0.94, "HSE06": 0.84, "DD-PBE0": 0.55, "HISS": 0.57, "HSE06, relaxed": 0.79}, {"member": "cell 2, site 123 (In2Nb)", "r²SCAN": 0.64, "HSE06": 0.44, "DD-PBE0": 0.15, "HISS": 0.19}, {"member": "cell 3, site 82 (InNb)", "r²SCAN": 1.07, "HSE06": 0.88, "DD-PBE0": 0.59, "HISS": 0.59, "HSE06, relaxed": 0.86}, {"member": "cell 4, site 155 (In2Nb)", "note": "Its trapped form is shallow in r²SCAN.", "r²SCAN": 0.84, "HSE06": 0.67, "DD-PBE0": 0.38, "HSE06, relaxed": 0.6}, {"member": "cell 5, site 90 (In4)", "r²SCAN": 1.03, "HSE06": 0.93, "DD-PBE0": 0.64, "HISS": 0.61, "HSE06, relaxed": 0.92}, {"member": "cell 6, site 133 (Nb2)", "r²SCAN": 1.54, "HSE06": 1.33, "DD-PBE0": 1.03, "HISS": 1.02, "HSE06, relaxed": 1.28}]}, {"quantity": "the formation energy at charge +1, in eV", "methods_and_checks": ["Plane-wave PAW DFT, in periodic amorphous cells of 52 to 72 metal atoms that a learned potential quenched and r²SCAN relaxed. r²SCAN found the structures, and the hybrids are single points there. DD-PBE0 has 1/ε∞ of exact exchange, and HISS is a double range-separated hybrid. \"HSE06, relaxed\" is no single point, but has each structure converged again in HSE06. At each charge DFT relaxed starting structures about the site, and for a full shell that stayed there a learned potential proposed more. The lowest form at the site was taken, which needn't be the lowest in the cell. Where hops were searched, it then settled, step by step, into any lower minimum that it reaches with its electrons kept, either over less than 0.2 eV or, if that minimum is no hop away, by a way no higher than its lowest hop. Values are for the settled form unless they say otherwise. No search was made for single electrons on one or two Nb ions, which r²SCAN may not hold. Only forms with the H on metal were searched, and a hydroxyl beside trapped electrons may lie lower, as one did by 1.1 eV in r²SCAN in a cell of amorphous SnO₂. Further electrons count as the defect's if a metal within 4.2 Å of the H has a good share of them, so their trap may be a new bond beside it. Some starts at −1 moved metals, an O or the H by 1 to 3 Å to make room for one, and how fast such a form arises is unknown. The learned potential followed up only the first round of those starts, and only where that gave a new or lower form. A formation energy has the Fermi level at the conduction edge, counts O from ½O₂ and H from ½H₂ at rest, and has Kumagai and Oba's correction for a charge's images. A level (q/q′) is the Fermi level at which those charges tie. Levels are counted from the same method's conduction edge in the perfect cell, with its atoms at rest, so a negative one is in the gap and a positive one in the band. A site that has no such form, as one that traps nothing, has no value. A random sample of defects was repeated, across some tens of amorphous oxides of In or Sn with various other cations. From each method's conduction edge, 136 levels lay on average 0.53 eV higher in r²SCAN than in the RPA with G₀W₀'s edge, and 0.38 higher in HSE06 (20 and 14% of G₀W₀'s gap). DD-PBE0's and HISS's differed from the RPA's by 2 and 4% of it (root mean squares), though their gaps are 19 and 23% wider. None of those was a one-electron level, or that of a hydroxyl's own search. Shallow forms may ionise in a larger cell. Nothing that this method gives for defects in this film has been checked against measurements. Against six measured amorphous oxides with Sn or Mg, HSE06's gaps were on average 31% too narrow, and HISS's and DD-PBE0's 12 and 15% off (root mean squares). What follows is of the same method in oxides of In, Ga and Zn alone. We found no measured thermodynamic level or formation energy of this defect in an amorphous film, so those and their trends with composition are unchecked. In crystalline ZnO, r²SCAN makes H on an O site a shallow donor, as is observed. Five of hydrogen's harmonic wavenumbers in crystalline ZnO and In₂O₃ were 5.3% from measured ones in r²SCAN (root mean square, with the stretches' anharmonicity taken out), which just misses our bar of 5%. This defect's two were 8% low and 5% high. HSE06's gap of amorphous InGaZnO₄ is 21% under measured ones, and DD-PBE0's and HISS's are 8 to 9% over."], "members": [{"member": "cell 1, site 144 (In3)", "r²SCAN": 3.2, "HSE06": 3.15, "DD-PBE0": 3.45, "HISS": 3.76, "HSE06, relaxed": 3.19}, {"member": "cell 2, site 123 (In2Nb)", "r²SCAN": 3.45, "HSE06": 3.32, "DD-PBE0": 3.62, "HISS": 3.77, "HSE06, relaxed": 3.32}, {"member": "cell 3, site 82 (InNb)", "note": "Its own metals are In2Nb.", "r²SCAN": 2.58, "HSE06": 2.74, "DD-PBE0": 3.03, "HISS": 3.45, "HSE06, relaxed": 2.75}, {"member": "cell 4, site 155 (In2Nb)", "r²SCAN": 2.89, "HSE06": 3.03, "DD-PBE0": 3.32, "HISS": 3.75, "HSE06, relaxed": 3.05}, {"member": "cell 5, site 90 (In4)", "r²SCAN": 3.12, "HSE06": 3.13, "DD-PBE0": 3.42, "HISS": 3.73, "HSE06, relaxed": 3.14}, {"member": "cell 6, site 133 (Nb2)", "r²SCAN": 2.68, "HSE06": 2.87, "DD-PBE0": 3.15, "HISS": 3.4, "HSE06, relaxed": 2.94}], "agreement": {"margin": 0.05, "all methods": {"on_each_member's_sign": {"agree": 6, "disagree": 0}, "on_each_pair's_order": {"agree": 8, "disagree": 0, "too_close_to_tell": 7}}, "HSE06 against r²SCAN": {"on_each_member's_sign": {"agree": 6, "disagree": 0}, "on_each_pair's_order": {"agree": 14, "disagree": 0, "too_close_to_tell": 1}, "mean_difference": 0.0533, "mean_absolute_difference_as_percent_of_the_mean_size": 3.8, "mean_absolute_difference_in_changes_between_members_as_percent_of_their_mean_size": 38.4}, "DD-PBE0 against r²SCAN": {"on_each_member's_sign": {"agree": 6, "disagree": 0}, "on_each_pair's_order": {"agree": 14, "disagree": 0, "too_close_to_tell": 1}, "mean_difference": 0.345, "mean_absolute_difference_as_percent_of_the_mean_size": 11.6, "mean_absolute_difference_in_changes_between_members_as_percent_of_their_mean_size": 36.3}, "HISS against r²SCAN": {"on_each_member's_sign": {"agree": 6, "disagree": 0}, "on_each_pair's_order": {"agree": 8, "disagree": 0, "too_close_to_tell": 7}, "mean_difference": 0.657, "mean_absolute_difference_as_percent_of_the_mean_size": 22.0, "mean_absolute_difference_in_changes_between_members_as_percent_of_their_mean_size": 61.2}, "HSE06, relaxed against r²SCAN": {"on_each_member's_sign": {"agree": 6, "disagree": 0}, "on_each_pair's_order": {"agree": 14, "disagree": 0, "too_close_to_tell": 1}, "mean_difference": 0.0783, "mean_absolute_difference_as_percent_of_the_mean_size": 4.2, "mean_absolute_difference_in_changes_between_members_as_percent_of_their_mean_size": 42.8}}}, {"quantity": "the formation energy at charge −1, in eV", "methods_and_checks": ["Plane-wave PAW DFT, in periodic amorphous cells of 52 to 72 metal atoms that a learned potential quenched and r²SCAN relaxed. r²SCAN found the structures, and the hybrids are single points there. DD-PBE0 has 1/ε∞ of exact exchange, and HISS is a double range-separated hybrid. \"HSE06, relaxed\" is no single point, but has each structure converged again in HSE06. At each charge DFT relaxed starting structures about the site, and for a full shell that stayed there a learned potential proposed more. The lowest form at the site was taken, which needn't be the lowest in the cell. Where hops were searched, it then settled, step by step, into any lower minimum that it reaches with its electrons kept, either over less than 0.2 eV or, if that minimum is no hop away, by a way no higher than its lowest hop. Values are for the settled form unless they say otherwise. No search was made for single electrons on one or two Nb ions, which r²SCAN may not hold. Only forms with the H on metal were searched, and a hydroxyl beside trapped electrons may lie lower, as one did by 1.1 eV in r²SCAN in a cell of amorphous SnO₂. Further electrons count as the defect's if a metal within 4.2 Å of the H has a good share of them, so their trap may be a new bond beside it. Some starts at −1 moved metals, an O or the H by 1 to 3 Å to make room for one, and how fast such a form arises is unknown. The learned potential followed up only the first round of those starts, and only where that gave a new or lower form. A formation energy has the Fermi level at the conduction edge, counts O from ½O₂ and H from ½H₂ at rest, and has Kumagai and Oba's correction for a charge's images. A level (q/q′) is the Fermi level at which those charges tie. Levels are counted from the same method's conduction edge in the perfect cell, with its atoms at rest, so a negative one is in the gap and a positive one in the band. A site that has no such form, as one that traps nothing, has no value. A random sample of defects was repeated, across some tens of amorphous oxides of In or Sn with various other cations. From each method's conduction edge, 136 levels lay on average 0.53 eV higher in r²SCAN than in the RPA with G₀W₀'s edge, and 0.38 higher in HSE06 (20 and 14% of G₀W₀'s gap). DD-PBE0's and HISS's differed from the RPA's by 2 and 4% of it (root mean squares), though their gaps are 19 and 23% wider. None of those was a one-electron level, or that of a hydroxyl's own search. Shallow forms may ionise in a larger cell. Nothing that this method gives for defects in this film has been checked against measurements. Against six measured amorphous oxides with Sn or Mg, HSE06's gaps were on average 31% too narrow, and HISS's and DD-PBE0's 12 and 15% off (root mean squares). What follows is of the same method in oxides of In, Ga and Zn alone. We found no measured thermodynamic level or formation energy of this defect in an amorphous film, so those and their trends with composition are unchecked. In crystalline ZnO, r²SCAN makes H on an O site a shallow donor, as is observed. Five of hydrogen's harmonic wavenumbers in crystalline ZnO and In₂O₃ were 5.3% from measured ones in r²SCAN (root mean square, with the stretches' anharmonicity taken out), which just misses our bar of 5%. This defect's two were 8% low and 5% high. HSE06's gap of amorphous InGaZnO₄ is 21% under measured ones, and DD-PBE0's and HISS's are 8 to 9% over."], "members": [{"member": "cell 1, site 144 (In3)", "note": "Its trapped form is shallow in r²SCAN.", "r²SCAN": 4.68, "HSE06": 4.29, "DD-PBE0": 4.0, "HISS": 4.48, "HSE06, relaxed": 4.24}, {"member": "cell 2, site 123 (In2Nb)", "r²SCAN": 4.74, "HSE06": 4.21, "DD-PBE0": 3.93, "HISS": 4.14}, {"member": "cell 3, site 82 (InNb)", "r²SCAN": 4.73, "HSE06": 4.5, "DD-PBE0": 4.21, "HISS": 4.63, "HSE06, relaxed": 4.48}, {"member": "cell 4, site 155 (In2Nb)", "note": "Its trapped form is shallow in r²SCAN."}, {"member": "cell 5, site 90 (In4)", "r²SCAN": 4.19, "HSE06": 3.85, "DD-PBE0": 3.55, "HISS": 3.88, "HSE06, relaxed": 3.85}, {"member": "cell 6, site 133 (Nb2)", "r²SCAN": 5.16, "HSE06": 4.9, "DD-PBE0": 4.59, "HISS": 5.06, "HSE06, relaxed": 4.86}]}, {"quantity": "the energy of filling the same site's vacancy from H₂, from charge 0 to +1, for each H and with electrons at the conduction edge, in eV", "methods_and_checks": ["Plane-wave PAW DFT, in periodic amorphous cells of 52 to 72 metal atoms that a learned potential quenched and r²SCAN relaxed. r²SCAN found the structures, and the hybrids are single points there. DD-PBE0 has 1/ε∞ of exact exchange, and HISS is a double range-separated hybrid. \"HSE06, relaxed\" is no single point, but has each structure converged again in HSE06. At each charge DFT relaxed starting structures about the site, and for a full shell that stayed there a learned potential proposed more. The lowest form at the site was taken, which needn't be the lowest in the cell. Where hops were searched, it then settled, step by step, into any lower minimum that it reaches with its electrons kept, either over less than 0.2 eV or, if that minimum is no hop away, by a way no higher than its lowest hop. Values are for the settled form unless they say otherwise. No search was made for single electrons on one or two Nb ions, which r²SCAN may not hold. Only forms with the H on metal were searched, and a hydroxyl beside trapped electrons may lie lower, as one did by 1.1 eV in r²SCAN in a cell of amorphous SnO₂. Further electrons count as the defect's if a metal within 4.2 Å of the H has a good share of them, so their trap may be a new bond beside it. Some starts at −1 moved metals, an O or the H by 1 to 3 Å to make room for one, and how fast such a form arises is unknown. The learned potential followed up only the first round of those starts, and only where that gave a new or lower form. A formation energy has the Fermi level at the conduction edge, counts O from ½O₂ and H from ½H₂ at rest, and has Kumagai and Oba's correction for a charge's images. A level (q/q′) is the Fermi level at which those charges tie. Levels are counted from the same method's conduction edge in the perfect cell, with its atoms at rest, so a negative one is in the gap and a positive one in the band. A site that has no such form, as one that traps nothing, has no value. A random sample of defects was repeated, across some tens of amorphous oxides of In or Sn with various other cations. From each method's conduction edge, 136 levels lay on average 0.53 eV higher in r²SCAN than in the RPA with G₀W₀'s edge, and 0.38 higher in HSE06 (20 and 14% of G₀W₀'s gap). DD-PBE0's and HISS's differed from the RPA's by 2 and 4% of it (root mean squares), though their gaps are 19 and 23% wider. None of those was a one-electron level, or that of a hydroxyl's own search. Shallow forms may ionise in a larger cell. Nothing that this method gives for defects in this film has been checked against measurements. Against six measured amorphous oxides with Sn or Mg, HSE06's gaps were on average 31% too narrow, and HISS's and DD-PBE0's 12 and 15% off (root mean squares). What follows is of the same method in oxides of In, Ga and Zn alone. We found no measured thermodynamic level or formation energy of this defect in an amorphous film, so those and their trends with composition are unchecked. In crystalline ZnO, r²SCAN makes H on an O site a shallow donor, as is observed. Five of hydrogen's harmonic wavenumbers in crystalline ZnO and In₂O₃ were 5.3% from measured ones in r²SCAN (root mean square, with the stretches' anharmonicity taken out), which just misses our bar of 5%. This defect's two were 8% low and 5% high. HSE06's gap of amorphous InGaZnO₄ is 21% under measured ones, and DD-PBE0's and HISS's are 8 to 9% over."], "members": [{"member": "cell 1, site 144 (In3)", "r²SCAN": -0.46, "HSE06": -0.28, "DD-PBE0": 0.01, "HISS": -0.19, "HSE06, relaxed": -0.24}, {"member": "cell 2, site 123 (In2Nb)", "r²SCAN": -0.79, "HSE06": -0.55, "DD-PBE0": -0.26, "HISS": -0.45}, {"member": "cell 4, site 155 (In2Nb)", "r²SCAN": -1.08, "HSE06": -0.66, "DD-PBE0": -0.39, "HISS": -0.41, "HSE06, relaxed": -0.65}, {"member": "cell 5, site 90 (In4)", "r²SCAN": -0.11, "HSE06": 0.2, "DD-PBE0": 0.48, "HISS": 0.46, "HSE06, relaxed": 0.22}, {"member": "cell 6, site 133 (Nb2)", "r²SCAN": -0.13, "HSE06": 0.01, "DD-PBE0": 0.31, "HISS": 0.11, "HSE06, relaxed": 0.07}], "agreement": {"margin": 0.05, "all methods": {"on_each_member's_sign": {"agree": 2, "disagree": 2, "too_close_to_tell": 1}, "on_each_pair's_order": {"agree": 8, "disagree": 0, "too_close_to_tell": 2}}, "HSE06 against r²SCAN": {"on_each_member's_sign": {"agree": 3, "disagree": 1, "too_close_to_tell": 1}, "on_each_pair's_order": {"agree": 9, "disagree": 0, "too_close_to_tell": 1}, "mean_difference": 0.258, "mean_absolute_difference_as_percent_of_the_mean_size": 50.2, "mean_absolute_difference_in_changes_between_members_as_percent_of_their_mean_size": 26.5}, "DD-PBE0 against r²SCAN": {"on_each_member's_sign": {"agree": 2, "disagree": 2, "too_close_to_tell": 1}, "on_each_pair's_order": {"agree": 9, "disagree": 0, "too_close_to_tell": 1}, "mean_difference": 0.544, "mean_absolute_difference_as_percent_of_the_mean_size": 105.8, "mean_absolute_difference_in_changes_between_members_as_percent_of_their_mean_size": 23.8}, "HISS against r²SCAN": {"on_each_member's_sign": {"agree": 3, "disagree": 2}, "on_each_pair's_order": {"agree": 8, "disagree": 0, "too_close_to_tell": 2}, "mean_difference": 0.418, "mean_absolute_difference_as_percent_of_the_mean_size": 81.3, "mean_absolute_difference_in_changes_between_members_as_percent_of_their_mean_size": 44.6}, "HSE06, relaxed against r²SCAN": {"on_each_member's_sign": {"agree": 2, "disagree": 2}, "on_each_pair's_order": {"agree": 5, "disagree": 0, "too_close_to_tell": 1}, "mean_difference": 0.295, "mean_absolute_difference_as_percent_of_the_mean_size": 66.3, "mean_absolute_difference_in_changes_between_members_as_percent_of_their_mean_size": 24.7}}}, {"quantity": "the energy of filling the same site's vacancy from H₂, from charge +2 to +1, for each H and with electrons at the conduction edge, in eV", "methods_and_checks": ["Plane-wave PAW DFT, in periodic amorphous cells of 52 to 72 metal atoms that a learned potential quenched and r²SCAN relaxed. r²SCAN found the structures, and the hybrids are single points there. DD-PBE0 has 1/ε∞ of exact exchange, and HISS is a double range-separated hybrid. \"HSE06, relaxed\" is no single point, but has each structure converged again in HSE06. At each charge DFT relaxed starting structures about the site, and for a full shell that stayed there a learned potential proposed more. The lowest form at the site was taken, which needn't be the lowest in the cell. Where hops were searched, it then settled, step by step, into any lower minimum that it reaches with its electrons kept, either over less than 0.2 eV or, if that minimum is no hop away, by a way no higher than its lowest hop. Values are for the settled form unless they say otherwise. No search was made for single electrons on one or two Nb ions, which r²SCAN may not hold. Only forms with the H on metal were searched, and a hydroxyl beside trapped electrons may lie lower, as one did by 1.1 eV in r²SCAN in a cell of amorphous SnO₂. Further electrons count as the defect's if a metal within 4.2 Å of the H has a good share of them, so their trap may be a new bond beside it. Some starts at −1 moved metals, an O or the H by 1 to 3 Å to make room for one, and how fast such a form arises is unknown. The learned potential followed up only the first round of those starts, and only where that gave a new or lower form. A formation energy has the Fermi level at the conduction edge, counts O from ½O₂ and H from ½H₂ at rest, and has Kumagai and Oba's correction for a charge's images. A level (q/q′) is the Fermi level at which those charges tie. Levels are counted from the same method's conduction edge in the perfect cell, with its atoms at rest, so a negative one is in the gap and a positive one in the band. A site that has no such form, as one that traps nothing, has no value. A random sample of defects was repeated, across some tens of amorphous oxides of In or Sn with various other cations. From each method's conduction edge, 136 levels lay on average 0.53 eV higher in r²SCAN than in the RPA with G₀W₀'s edge, and 0.38 higher in HSE06 (20 and 14% of G₀W₀'s gap). DD-PBE0's and HISS's differed from the RPA's by 2 and 4% of it (root mean squares), though their gaps are 19 and 23% wider. None of those was a one-electron level, or that of a hydroxyl's own search. Shallow forms may ionise in a larger cell. Nothing that this method gives for defects in this film has been checked against measurements. Against six measured amorphous oxides with Sn or Mg, HSE06's gaps were on average 31% too narrow, and HISS's and DD-PBE0's 12 and 15% off (root mean squares). What follows is of the same method in oxides of In, Ga and Zn alone. We found no measured thermodynamic level or formation energy of this defect in an amorphous film, so those and their trends with composition are unchecked. In crystalline ZnO, r²SCAN makes H on an O site a shallow donor, as is observed. Five of hydrogen's harmonic wavenumbers in crystalline ZnO and In₂O₃ were 5.3% from measured ones in r²SCAN (root mean square, with the stretches' anharmonicity taken out), which just misses our bar of 5%. This defect's two were 8% low and 5% high. HSE06's gap of amorphous InGaZnO₄ is 21% under measured ones, and DD-PBE0's and HISS's are 8 to 9% over."], "members": [{"member": "cell 1, site 144 (In3)", "r²SCAN": 0.27, "HSE06": 0.05, "DD-PBE0": -0.25, "HISS": -0.49, "HSE06, relaxed": 0.05}, {"member": "cell 2, site 123 (In2Nb)", "r²SCAN": -0.21, "HSE06": -0.4, "DD-PBE0": -0.69, "HISS": -0.92, "HSE06, relaxed": -0.46}, {"member": "cell 4, site 155 (In2Nb)", "r²SCAN": 0.19, "HSE06": 0.16, "DD-PBE0": -0.14, "HISS": -0.21, "HSE06, relaxed": 0.17}, {"member": "cell 5, site 90 (In4)", "r²SCAN": -0.01, "HSE06": -0.11, "DD-PBE0": -0.41, "HISS": -0.51, "HSE06, relaxed": -0.15}, {"member": "cell 6, site 133 (Nb2)", "r²SCAN": 0.11, "HSE06": 0.1, "DD-PBE0": -0.2, "HISS": -0.27, "HSE06, relaxed": 0.06}], "agreement": {"margin": 0.05, "all methods": {"on_each_member's_sign": {"agree": 1, "disagree": 3, "too_close_to_tell": 1}, "on_each_pair's_order": {"agree": 7, "disagree": 2, "too_close_to_tell": 1}}, "HSE06 against r²SCAN": {"on_each_member's_sign": {"agree": 3, "disagree": 0, "too_close_to_tell": 2}, "on_each_pair's_order": {"agree": 8, "disagree": 1, "too_close_to_tell": 1}, "mean_difference": -0.11, "mean_absolute_difference_as_percent_of_the_mean_size": 69.6, "mean_absolute_difference_in_changes_between_members_as_percent_of_their_mean_size": 50.0}, "DD-PBE0 against r²SCAN": {"on_each_member's_sign": {"agree": 1, "disagree": 3, "too_close_to_tell": 1}, "on_each_pair's_order": {"agree": 8, "disagree": 1, "too_close_to_tell": 1}, "mean_difference": -0.408, "mean_absolute_difference_as_percent_of_the_mean_size": 258.2, "mean_absolute_difference_in_changes_between_members_as_percent_of_their_mean_size": 49.1}, "HISS against r²SCAN": {"on_each_member's_sign": {"agree": 1, "disagree": 3, "too_close_to_tell": 1}, "on_each_pair's_order": {"agree": 7, "disagree": 2, "too_close_to_tell": 1}, "mean_difference": -0.55, "mean_absolute_difference_as_percent_of_the_mean_size": 348.1, "mean_absolute_difference_in_changes_between_members_as_percent_of_their_mean_size": 92.2}, "HSE06, relaxed against r²SCAN": {"on_each_member's_sign": {"agree": 3, "disagree": 0, "too_close_to_tell": 2}, "on_each_pair's_order": {"agree": 8, "disagree": 1, "too_close_to_tell": 1}, "mean_difference": -0.136, "mean_absolute_difference_as_percent_of_the_mean_size": 86.1, "mean_absolute_difference_in_changes_between_members_as_percent_of_their_mean_size": 54.3}}}, {"quantity": "the barrier of the lowest hop found at charge +1 (from H on metal to a hydroxyl), in eV", "methods_and_checks": ["Plane-wave PAW DFT, in periodic amorphous cells of 52 to 72 metal atoms that a learned potential quenched and r²SCAN relaxed. r²SCAN found the structures, and the hybrids are single points there. DD-PBE0 has 1/ε∞ of exact exchange, and HISS is a double range-separated hybrid. \"HSE06, relaxed\" is no single point, but has each structure converged again in HSE06. At each charge DFT relaxed starting structures about the site, and for a full shell that stayed there a learned potential proposed more. The lowest form at the site was taken, which needn't be the lowest in the cell. Where hops were searched, it then settled, step by step, into any lower minimum that it reaches with its electrons kept, either over less than 0.2 eV or, if that minimum is no hop away, by a way no higher than its lowest hop. Values are for the settled form unless they say otherwise. No search was made for single electrons on one or two Nb ions, which r²SCAN may not hold. Only forms with the H on metal were searched, and a hydroxyl beside trapped electrons may lie lower, as one did by 1.1 eV in r²SCAN in a cell of amorphous SnO₂. Further electrons count as the defect's if a metal within 4.2 Å of the H has a good share of them, so their trap may be a new bond beside it. Some starts at −1 moved metals, an O or the H by 1 to 3 Å to make room for one, and how fast such a form arises is unknown. The learned potential followed up only the first round of those starts, and only where that gave a new or lower form. A hop moves an O or H by over 1.5 Å to another site, or changes what an H is bonded to. It keeps any trapped electrons at every minimum and saddle on its way, and in r²SCAN has a barrier back of at least 0.15 eV. Its barrier is r²SCAN's highest saddle over the start, with no zero-point energy or correction for images. Where it has several, those within 0.1 eV of that one were tested too, and some lower ones, as where its prefactor is large. Its rate adds the waiting time over any of them that lengthens the wait by a quarter or more in some method. An untested one may still be the slowest. A rate is along that one way, and counts no time in any minimum but the start. A hop's end may fall further. A single hop may be undone, so these aren't the activation energies of diffusion. A hop is a site's lowest of its sort in r²SCAN, even where the defect would sooner ionise. A site has no value where none of that sort was converged, and may have none where its search suggests a lower one, so those that have one needn't be typical. Nor has it one in a method in which the hop is shallow, with a filled level at its start or a counted saddle over the conduction edge or within 0.3 eV of it. A random sample of defects was repeated, across some tens of amorphous oxides of In or Sn with various other cations. Against the RPA at the same structures, 227 barriers differed by 14% of their mean in r²SCAN, 8% in HSE06, 7% in DD-PBE0 and 18% in HISS (root mean squares). On average r²SCAN's were 7% lower, and HISS's 7% higher. The following tests are of the same methods in amorphous In–Ga–Zn oxides, and not in this film. Converged again in cells eight times as large, in r²SCAN at the lower cutoff, 61 barriers moved by 0.10 eV (root mean square; 12% of their mean), and most where the defect rearranges the film widely. Nine more had saddles whose filled level lay over r²SCAN's conduction edge or within 0.3 eV of it, and at least four of those ionised. Even with their electrons kept at the defect, the nine fell by 25% on average (17% in HSE06 at those structures), and two by over 75%. Nothing that this method gives for defects in this film has been checked against measurements. Against six measured amorphous oxides with Sn or Mg, HSE06's gaps were on average 31% too narrow, and HISS's and DD-PBE0's 12 and 15% off (root mean squares). What follows is of the same method in oxides of In, Ga and Zn alone. We found no measured barrier or rate that is known to be this defect's, so these values are unchecked. Models of films' anneals and transistors' drift that were built on like calculations have missed their tests against measurements."], "members": [{"member": "cell 1, site 144 (In3)", "r²SCAN": 0.88, "HSE06": 0.94, "DD-PBE0": 0.94, "HISS": 1.2, "HSE06, relaxed": 0.95}, {"member": "cell 2, site 123 (In2Nb)", "r²SCAN": 0.95, "HSE06": 0.92, "DD-PBE0": 0.93, "HISS": 1.08, "HSE06, relaxed": 0.97}, {"member": "cell 3, site 82 (InNb)", "note": "Its own metals are In2Nb.", "r²SCAN": 2.92, "HSE06": 2.84, "DD-PBE0": 2.85, "HISS": 2.95, "HSE06, relaxed": 2.83}, {"member": "cell 5, site 90 (In4)", "r²SCAN": 0.78, "HSE06": 0.78, "DD-PBE0": 0.79, "HISS": 1.03, "HSE06, relaxed": 0.8}, {"member": "cell 6, site 133 (Nb2)", "r²SCAN": 0.93, "HSE06": 1.0, "DD-PBE0": 1.0, "HISS": 1.23, "HSE06, relaxed": 0.99}], "agreement": {"margin": 0.05, "all methods": {"on_each_member's_sign": {"agree": 5, "disagree": 0}, "on_each_pair's_order": {"agree": 6, "disagree": 1, "too_close_to_tell": 3}}, "HSE06 against r²SCAN": {"on_each_member's_sign": {"agree": 5, "disagree": 0}, "on_each_pair's_order": {"agree": 7, "disagree": 0, "too_close_to_tell": 3}, "mean_difference": 0.004, "mean_absolute_difference_as_percent_of_the_mean_size": 3.7, "mean_absolute_difference_in_changes_between_members_as_percent_of_their_mean_size": 9.0}, "DD-PBE0 against r²SCAN": {"on_each_member's_sign": {"agree": 5, "disagree": 0}, "on_each_pair's_order": {"agree": 7, "disagree": 0, "too_close_to_tell": 3}, "mean_difference": 0.01, "mean_absolute_difference_as_percent_of_the_mean_size": 3.6, "mean_absolute_difference_in_changes_between_members_as_percent_of_their_mean_size": 8.3}, "HISS against r²SCAN": {"on_each_member's_sign": {"agree": 5, "disagree": 0}, "on_each_pair's_order": {"agree": 6, "disagree": 1, "too_close_to_tell": 3}, "mean_difference": 0.206, "mean_absolute_difference_as_percent_of_the_mean_size": 15.9, "mean_absolute_difference_in_changes_between_members_as_percent_of_their_mean_size": 17.2}, "HSE06, relaxed against r²SCAN": {"on_each_member's_sign": {"agree": 5, "disagree": 0}, "on_each_pair's_order": {"agree": 7, "disagree": 0, "too_close_to_tell": 3}, "mean_difference": 0.016, "mean_absolute_difference_as_percent_of_the_mean_size": 4.0, "mean_absolute_difference_in_changes_between_members_as_percent_of_their_mean_size": 8.3}}}, {"quantity": "the barrier of the lowest hop found at charge +1 (H moves among the metals), in eV", "methods_and_checks": ["Plane-wave PAW DFT, in periodic amorphous cells of 52 to 72 metal atoms that a learned potential quenched and r²SCAN relaxed. r²SCAN found the structures, and the hybrids are single points there. DD-PBE0 has 1/ε∞ of exact exchange, and HISS is a double range-separated hybrid. \"HSE06, relaxed\" is no single point, but has each structure converged again in HSE06. At each charge DFT relaxed starting structures about the site, and for a full shell that stayed there a learned potential proposed more. The lowest form at the site was taken, which needn't be the lowest in the cell. Where hops were searched, it then settled, step by step, into any lower minimum that it reaches with its electrons kept, either over less than 0.2 eV or, if that minimum is no hop away, by a way no higher than its lowest hop. Values are for the settled form unless they say otherwise. No search was made for single electrons on one or two Nb ions, which r²SCAN may not hold. Only forms with the H on metal were searched, and a hydroxyl beside trapped electrons may lie lower, as one did by 1.1 eV in r²SCAN in a cell of amorphous SnO₂. Further electrons count as the defect's if a metal within 4.2 Å of the H has a good share of them, so their trap may be a new bond beside it. Some starts at −1 moved metals, an O or the H by 1 to 3 Å to make room for one, and how fast such a form arises is unknown. The learned potential followed up only the first round of those starts, and only where that gave a new or lower form. A hop moves an O or H by over 1.5 Å to another site, or changes what an H is bonded to. It keeps any trapped electrons at every minimum and saddle on its way, and in r²SCAN has a barrier back of at least 0.15 eV. Its barrier is r²SCAN's highest saddle over the start, with no zero-point energy or correction for images. Where it has several, those within 0.1 eV of that one were tested too, and some lower ones, as where its prefactor is large. Its rate adds the waiting time over any of them that lengthens the wait by a quarter or more in some method. An untested one may still be the slowest. A rate is along that one way, and counts no time in any minimum but the start. A hop's end may fall further. A single hop may be undone, so these aren't the activation energies of diffusion. A hop is a site's lowest of its sort in r²SCAN, even where the defect would sooner ionise. A site has no value where none of that sort was converged, and may have none where its search suggests a lower one, so those that have one needn't be typical. Nor has it one in a method in which the hop is shallow, with a filled level at its start or a counted saddle over the conduction edge or within 0.3 eV of it. A random sample of defects was repeated, across some tens of amorphous oxides of In or Sn with various other cations. Against the RPA at the same structures, 227 barriers differed by 14% of their mean in r²SCAN, 8% in HSE06, 7% in DD-PBE0 and 18% in HISS (root mean squares). On average r²SCAN's were 7% lower, and HISS's 7% higher. The following tests are of the same methods in amorphous In–Ga–Zn oxides, and not in this film. Converged again in cells eight times as large, in r²SCAN at the lower cutoff, 61 barriers moved by 0.10 eV (root mean square; 12% of their mean), and most where the defect rearranges the film widely. Nine more had saddles whose filled level lay over r²SCAN's conduction edge or within 0.3 eV of it, and at least four of those ionised. Even with their electrons kept at the defect, the nine fell by 25% on average (17% in HSE06 at those structures), and two by over 75%. Nothing that this method gives for defects in this film has been checked against measurements. Against six measured amorphous oxides with Sn or Mg, HSE06's gaps were on average 31% too narrow, and HISS's and DD-PBE0's 12 and 15% off (root mean squares). What follows is of the same method in oxides of In, Ga and Zn alone. We found no measured barrier or rate that is known to be this defect's, so these values are unchecked. Models of films' anneals and transistors' drift that were built on like calculations have missed their tests against measurements."], "members": [{"member": "cell 2, site 123 (In2Nb)", "r²SCAN": 1.36, "HSE06": 1.38, "DD-PBE0": 1.38, "HISS": 1.45, "HSE06, relaxed": 1.44}, {"member": "cell 3, site 82 (InNb)", "note": "Its own metals are In2Nb.", "r²SCAN": 1.13, "HSE06": 1.16, "DD-PBE0": 1.16, "HISS": 1.23, "HSE06, relaxed": 1.16}, {"member": "cell 5, site 90 (In4)", "r²SCAN": 2.31, "HSE06": 2.42, "DD-PBE0": 2.42, "HISS": 2.5, "HSE06, relaxed": 2.42}, {"member": "cell 6, site 133 (Nb2)", "r²SCAN": 0.88, "HSE06": 0.96, "DD-PBE0": 0.95, "HISS": 1.1, "HSE06, relaxed": 0.94}], "agreement": {"margin": 0.05, "all methods": {"on_each_member's_sign": {"agree": 4, "disagree": 0}, "on_each_pair's_order": {"agree": 6, "disagree": 0}}, "HSE06 against r²SCAN": {"on_each_member's_sign": {"agree": 4, "disagree": 0}, "on_each_pair's_order": {"agree": 6, "disagree": 0}, "mean_difference": 0.06, "mean_absolute_difference_as_percent_of_the_mean_size": 4.2, "mean_absolute_difference_in_changes_between_members_as_percent_of_their_mean_size": 7.1}, "DD-PBE0 against r²SCAN": {"on_each_member's_sign": {"agree": 4, "disagree": 0}, "on_each_pair's_order": {"agree": 6, "disagree": 0}, "mean_difference": 0.0575, "mean_absolute_difference_as_percent_of_the_mean_size": 4.0, "mean_absolute_difference_in_changes_between_members_as_percent_of_their_mean_size": 6.9}, "HISS against r²SCAN": {"on_each_member's_sign": {"agree": 4, "disagree": 0}, "on_each_pair's_order": {"agree": 6, "disagree": 0}, "mean_difference": 0.15, "mean_absolute_difference_as_percent_of_the_mean_size": 10.6, "mean_absolute_difference_in_changes_between_members_as_percent_of_their_mean_size": 10.6}, "HSE06, relaxed against r²SCAN": {"on_each_member's_sign": {"agree": 4, "disagree": 0}, "on_each_pair's_order": {"agree": 6, "disagree": 0}, "mean_difference": 0.07, "mean_absolute_difference_as_percent_of_the_mean_size": 4.9, "mean_absolute_difference_in_changes_between_members_as_percent_of_their_mean_size": 5.8}}}]}